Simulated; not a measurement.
{"formula": "NbCrIr6", "space_group": "P-6m2", "property": "Bader charges", "method": {"name": "r²SCAN, with Bader's analysis of the density", "program": "our DFT code", "known_error": "In our tests on over 100 crystals, our DFT code's and VASP's mean charges of an element differed by 0.01 e in the median, and by about 0.3 e at most, in perchlorates, where our DFT code's match a calculation with all the electrons."}, "notes": ["A Bader charge is not an oxidation state: in a salt it's usually smaller, and in an alloy it also counts how the atoms share the space.", "Our own script averages the atoms' charges, and gives any maximum of the density on a bond between two like atoms of a non-metal or metalloid to those atoms.", "Electrons between the atoms, as in an electride, count as an atom's unless the density has a maximum there.", "The values leave out spin–orbit coupling.", "The remaining notes are on the crystal's structure and ground state.", "r²SCAN puts the magnetic metals Cr, Fe and Co too low in energy beside many of their compounds, so one that has been made can seem unstable, most of all where that element is among its competing phases.", "r²SCAN can give a metal moments that are too large, or that the real one lacks, and can choose the wrong order."], "structure": {"cell": {"a": 5.494, "c": 4.387}, "sites": [["Nb", "1a", 0, 0, 0], ["Cr", "1d", "1/3", "2/3", 0.5], ["Ir", "3j", 0.4971, 0.5029, 0], ["Ir", "3k", 0.8297, 0.1703, 0.5]], "relaxed_in": "r²SCAN", "starting_structure": "a calculated one from the Open Quantum Materials Database"}, "values": {"mean_charges_e": {"Nb": 1.64, "Cr": 1.14, "Ir": -0.46}, "mean_basin_volumes_Å3": {"Nb": 10.8, "Cr": 9.0, "Ir": 15.8}}, "ground_state": {"method": "r²SCAN", "program": "our DFT code", "energy_above_hull_meV_per_atom": 51, "magnetic_order": "antiferromagnetic"}, "run_times": {"this_property": ["Our DFT code, r²SCAN single point with Bader charges (16 atoms, 486 k-points, spin-polarised): 50 s on 16 vCPUs (AMD EPYC)."]}}